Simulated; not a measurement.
{"formula": "K3YV2O8", "space_group": "P-3m1", "property": "Seebeck coefficient against doping and temperature", "of": {"carriers": "electrons"}, "method": {"name": "Boltzmann equation at a constant relaxation time, on r²SCAN's bands with spin–orbit coupling", "program": "The DFT code and BoltzTraP2 26.3.1", "known_error": "In our only tests with gaps over 1 eV in r²SCAN, on three oxides and TiCoSb, whose gaps reach 2.2 eV, it fell short of all 14 measured coefficients, typically by a third."}, "notes": ["BoltzTraP2 interpolated the bands from 92 k-points that symmetry leaves distinct, and misses further points near the edges by about 2 meV.", "Each mass is that of one parabolic band with as many electrons and the same conductivity or Seebeck coefficient.", "The values without an axis are for grains of all orientations side by side.", "While one sign of carrier conducts, the coefficient depends on how the relaxation time changes with energy, and not on its length. The second set of values has scattering in proportion to the density of states, which in doped crystals missed measurements by more, nearly always falling short, and sometimes had the wrong sign.", "Doping only moves the Fermi level in the static crystal's bands, which is crude at 10²¹ per cm³. Phonon drag and polarons are left out, and whether the crystal can be so doped or so heated isn't calculated.", "The remaining notes are on the crystal's structure and ground state.", "A real form can lie above another if it is made at high pressure or temperature. DFT can also misrank two forms, as r²SCAN puts rutile above anatase, and hcp Co above bcc.", "In a chromate or an alkali metal's vanadate, the gap in r²SCAN can be too wide, as four were by 15 to 23% in our tests."], "caution": "Some of these results are doubtful; see the notes after them.", "values": {"net_doping_per_cm3": [1e+18, 1e+19, 1e+20, 1e+21], "seebeck_coefficient_microvolt_per_K": {"300 K": [-619, -422, -234, -86], "600 K": [-722, -524, -328, -149], "900 K": [-772, -574, -377, -186]}, "seebeck_coefficient_with_scattering_by_density_of_states_microvolt_per_K": {"300 K": [-530, -335, -157, -36], "600 K": [-643, -445, -252, -84], "900 K": [-705, -506, -310, -126]}, "seebeck_coefficient_by_axis_microvolt_per_K": {"a": {"300 K": [-624, -427, -240, -92], "600 K": [-728, -530, -334, -153], "900 K": [-777, -578, -381, -189]}, "c": {"300 K": [-595, -397, -206, -43], "600 K": [-680, -482, -286, -108], "900 K": [-737, -539, -342, -157]}}, "conductivity_over_relaxation_time_1e18_per_ohm_m_s": {"300 K": [0.015, 0.15, 1.4, 12], "600 K": [0.012, 0.12, 1.1, 9.8], "900 K": [0.009, 0.09, 0.89, 7.9]}, "conductivity_over_relaxation_time_by_axis_1e18_per_ohm_m_s": {"a": {"300 K": [0.019, 0.19, 1.8, 16], "600 K": [0.015, 0.15, 1.5, 13], "900 K": [0.012, 0.12, 1.2, 11]}, "c": {"300 K": [0.0076, 0.075, 0.7, 3.9], "600 K": [0.0044, 0.044, 0.42, 2.9], "900 K": [0.0029, 0.028, 0.28, 2.2]}}, "fermi_level_above_the_conduction_band_bottom_eV": {"300 K": [-0.12, -0.06, 0.01, 0.12], "600 K": [-0.3, -0.18, -0.06, 0.09], "900 K": [-0.52, -0.34, -0.16, 0.04]}, "conductivity_mass_in_electron_masses": {"300 K": [1.9, 1.9, 1.9, 2.4], "600 K": [2.4, 2.4, 2.5, 2.9], "900 K": [3.1, 3.1, 3.2, 3.6]}, "seebeck_mass_in_electron_masses": {"300 K": [2.7, 2.7, 2.8, 3.0], "600 K": [2.9, 2.9, 3.0, 3.0], "900 K": [2.9, 2.9, 2.9, 2.8]}, "highest_power_factor_over_relaxation_time_1e10_W_per_m_K2_s": {"300 K": 10, "600 K": 22, "900 K": 27}, "doping_at_that_power_factor_per_cm3": {"300 K": 4e+20, "600 K": 8e+20, "900 K": 1e+21}, "seebeck_coefficient_at_that_power_factor_microvolt_per_K": {"300 K": -138, "600 K": -162, "900 K": -186}, "gap_of_these_bands_eV": 3.79}, "structure": {"cell": {"a": 5.919, "c": 7.523}, "sites": [["K", "1a", 0, 0, 0], ["K", "2d", "1/3", "2/3", 0.3178], ["Y", "1b", 0, 0, 0.5], ["V", "2d", "1/3", "2/3", 0.7608], ["O", "2d", "1/3", "2/3", 0.9794], ["O", "6i", 0.1751, 0.8249, 0.679]], "relaxed_in": "r²SCAN", "starting_structure": "a measured one from the Crystallography Open Database"}, "ground_state": {"method": "r²SCAN", "program": "dft", "energy_above_hull_meV_per_atom": 6, "magnetic_order": "none"}, "notes_on_the_results": {"notes": ["The bands have a gap of 3.79 eV, against a gap of 3.80 eV without spin–orbit coupling.", "Within 0.3 eV of their bottom, the conduction bands have minima at Γ (one valley) and at Γ (one valley, 0.02 eV higher).", "The highest power factor is sought among the dopings of 10¹⁷ to 10²¹ per cm³ that give the coefficient the carriers' own sign, and leave the Fermi level within 0.5 eV of the gap. At 900 K it is still rising at one of those limits.", "The remaining notes are on the crystal's structure and ground state.", "The crystal lies 6 meV per atom above another structure of this formula, one built by analogy with a form of K₃NdV₂O₈, in space group P2_1/m."]}, "run_times": {"this_property": ["r²SCAN+SOC single point with band energies, 2 runs (14 atoms, 48 k-points): 7 s (bands at 31 k-points) and 24 s (bands at 101 k-points) on 16 vCPUs (AMD EPYC).", "BoltzTraP2, band interpolation and Boltzmann transport (14 atoms, 13 bands, 92 irreducible k-points): 6 s on 4 vCPUs (AMD EPYC).", "BoltzTraP2, band interpolation and search for valleys (14 atoms, 13 bands, 92 irreducible k-points): 2 s on 4 vCPUs (AMD EPYC).", "Together these used 8.8 vCPU-minutes."]}}